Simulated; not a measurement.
{"formula": "Tm2S3", "space_group": "P2_1/m", "property": "relaxed structure and formation energy", "method": {"name": "r²SCAN", "program": "our DFT code", "known_error": "On compounds of trivalent lanthanides with 4f in the core in our tests, it missed measured volumes by 1.5% and five formation enthalpies by 0.1 eV per atom on average. Its competing phases and elements may have used any of our builds. Put on one zero, their energies agreed within 0.13 meV per atom in nine of ten, but about one magnetic run in fifty ended in another state."}, "notes": ["The hull is built from a list of measured and predicted phases of these elements, in the same method. Most of those were relaxed by a learned potential and then loosely by DFT, which in a few left the potential's cell as it was.", "A label such as Tm1 counts that element's sites, in the structure's order.", "The formation energy is relative to hcp Tm (taken without spin, though weak 5d moments would lower that metal by about 25 meV per atom in r²SCAN with 4f frozen) and orthorhombic S₈.", "A real form can lie above another if it is made at high pressure or temperature. DFT can also misrank two forms, as r²SCAN puts rutile above anatase, and hcp Co above bcc.", "Tm is calculated as trivalent, with its 4f electrons held in the core, so their moment and levels are left out. Its PAW file is pslibrary's, regenerated with an added f projector that was set by agreement with VASP.", "Holding 4f in the core leaves false steps in formation energy from one lanthanide to the next. The energy above the hull mostly cancels these steps. A frozen 4f shell overstates the lanthanides' contraction. In our r²SCAN tests against measured cells, insulators' volumes were typically 2% too large with Pr or Nd and 1 to 2% too small with Dy to Tm, against 0.5% too large with Y, La or Lu. Tm's empty 4f level may really lie below the conduction band, and narrow the gap.", "The gap in r²SCAN is typically 20 to 30% too narrow, by our tests."], "values": {"formation_energy_eV_per_atom": -2.387, "energy_above_hull_meV_per_atom": 20, "band_gap_eV": 1.5, "gap_is_direct": true, "least_direct_gap_eV": 1.5, "density_g_per_cm3": 6.52, "volume_Å3_per_atom": 22.1, "magnetic_order_without_4f_moments": "none", "dimensions_of_bonding": 3, "is_polar": false, "nearest_neighbours_Å": {"Tm–S": 2.62}, "neighbours": {"Tm1": "8 S at 2.75 to 2.97 Å", "Tm2 and Tm3": "6 S at 2.62 to 2.73 Å [TmS₆ octahedron, angles 82 to 99°]", "Tm4": "7 S at 2.64 to 2.90 Å", "S1, S4 and S6": "5 Tm at 2.69 to 2.97 Å", "S2, S3 and S5": "4 Tm at 2.62 to 2.87 Å"}, "shortest_distances_of_other_pairs_Å": {"Tm–Tm": 3.8}, "lowest_mixture_of_other_formulas": [{"formula": "Tm15S22", "space_group": "C2/m", "share_of_atoms": 0.911, "formation_energy_eV_per_atom": -2.387, "structure_is_from": "the Materials Project"}, {"formula": "Tm10S19", "space_group": "P4_2/n", "share_of_atoms": 0.089, "formation_energy_eV_per_atom": -2.046, "structure_is_from": "the Materials Project"}], "energy_above_that_mixture_meV_per_atom": -31}, "measured": ["Measured at an unlisted temperature: a = 10.897 Å, b = 3.902 Å, c = 11.162 Å and β = 108.87° (Schleid and Lissner, Journal of Alloys and Compounds 189, 69, 1992; COD 1540907). The relaxed volume is 1.6% smaller. In the measured cell, the relaxed fractional coordinates put every atom within 0.16 Å of its measured place.", "Measured on Tm2S3 (cubic): band gap 2.43 eV.", "Measured: density 6.27 g/cm³ (Ho2S3 type).", "Measured: volume 22.46 Å³/atom (diffraction)."], "structure": {"cell": {"a": 10.863, "b": 3.871, "c": 11.111, "beta": 108.89}, "sites": [["Tm", "2e", 0.0436, 0.25, 0.1903], ["Tm", "2e", 0.161, 0.25, 0.5835], ["Tm", "2e", 0.4325, 0.25, 0.3318], ["Tm", "2e", 0.6827, 0.25, 0.0031], ["S", "2e", 0.1103, 0.25, 0.9626], ["S", "2e", 0.3976, 0.25, 0.5633], ["S", "2e", 0.477, 0.25, 0.1133], ["S", "2e", 0.7455, 0.25, 0.7766], ["S", "2e", 0.8084, 0.25, 0.2507], ["S", "2e", 0.919, 0.25, 0.5983]], "relaxed_in": "r²SCAN", "before_relaxation": {"source": "a measured one from the Crystallography Open Database", "space_group": "P2_1/m", "cell": {"a": 10.897, "b": 3.902, "c": 11.162, "beta": 108.87}, "sites": [["Tm", "2e", 0.051, 0.25, 0.196], ["Tm", "2e", 0.1613, 0.25, 0.5875], ["Tm", "2e", 0.445, 0.25, 0.3335], ["Tm", "2e", 0.6796, 0.25, 0.0012], ["S", "2e", 0.1211, 0.25, 0.9627], ["S", "2e", 0.3931, 0.25, 0.555], ["S", "2e", 0.4786, 0.25, 0.1121], ["S", "2e", 0.7311, 0.25, 0.7697], ["S", "2e", 0.8026, 0.25, 0.2524], ["S", "2e", 0.917, 0.25, 0.5919]]}}, "notes_on_the_results": {"notes": ["DFT reaches this structure both by itself and after a learned potential has taken the relaxation's first steps. No distortion of lower symmetry was looked for, except any that an order of spins or orbitals brings, so the crystal may be unstable against one.", "Through its 6 to 8 S, each Tm shares faces with 0 to 3 Tm, edges with 7 to 8 Tm, and corners with 5 to 7 Tm.", "The crystal lies 20 meV per atom above another structure of this formula, a measured one (COD 1537163) in space group Ia-3. That structure has a formation energy of −2.407 eV per atom and 24.3 Å³ per atom, and is listed with 40 atoms in its primitive cell. On its own mesh of k-points, that structure's gap is 2.6 eV in r²SCAN.", "The relaxed crystal is itself among the listed phases, one from the Materials Project, and the Materials Project or the COD lists a sample in its space group.", "No moments survive from a start with parallel spins.", "The band gap is direct, at Γ."]}, "run_times": {"relaxation_and_ground_state": ["Our DFT code, r²SCAN single point, 3 runs (20 atoms): from 28 s (90 k-points) to 74 s (24 k-points, spin-polarised) on 4 vCPUs, summing to 2.2 min.", "Our DFT code, r²SCAN relaxation, 2 runs (20 atoms): 18 s (16 k-points, 5 steps) and 31 s (24 k-points, 7 steps) on 4 vCPUs (Intel Xeon 6975P-C).", "Our DFT code, r²SCAN single point with band energies, 2 runs (20 atoms, 24 k-points): 14 s (bands at 5 k-points) and 45 s (bands at 57 k-points) on 4 vCPUs (Intel Xeon 6975P-C).", "Together these used 16 vCPU-minutes."]}}